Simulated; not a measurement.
{"formula": "Ag3SnTe3", "space_group": "R-3", "property": "electric field gradients and quadrupole couplings", "method": {"name": "r²SCAN+rVV10", "program": "dft", "known_error": "In our tests on 74 crystals, 83 quadrupole couplings of various elements lay typically 10% from the measured ones, and within 25% four times in five, though small ones can be far off."}, "notes": ["The gradients are for atoms at rest. Vzz is the tensor's principal value of largest size.", "Spin–orbit coupling is left out, which can move the gradients at and beside Sn and Te. In our tests it moved some heavy elements' by next to nothing, and Bi's in Bi₂Se₃ by over half.", "The remaining notes are on the crystal's structure and ground state.", "r²SCAN+rVV10 puts Cu's and Ag's filled d levels too high, so such a compound's gap is typically 0.6 to 1.1 eV too narrow, and can close."], "caution": "Some of these results are doubtful; see the notes after them.", "values": {"sites": {"Ag": {"Vzz_1e21_V_per_m2": -4.39, "asymmetry": 0.88, "Vzz_axis": "towards a neighbouring Te"}, "Sn": {"Vzz_1e21_V_per_m2": 2.03, "asymmetry": 0.0}, "Te": {"Vzz_1e21_V_per_m2": -16.4, "asymmetry": 0.86}}}, "structure": {"cell": {"a": 7.584, "c": 22.692}, "sites": [["Ag", "18f", 0.0074, 0.3622, 0.3652], ["Sn", "6c", 0, 0, 0.167], ["Te", "18f", 0.0015, 0.6811, 0.4265]], "relaxed_in": "r²SCAN+rVV10", "starting_structure": "a calculated one from the Alexandria database"}, "ground_state": {"method": "r²SCAN+rVV10", "program": "dft", "energy_above_hull_meV_per_atom": 45, "magnetic_order": "none"}, "notes_on_the_results": {"notes": ["By Löwdin's projections, Ag's d orbitals hold 9.88 electrons, and dxy + dx²−y² − (dxz + dyz)/2 − dz² is +0.01, with z along the axis of Vzz. These counts move charge from anions to cations, so they compare only between sites with like neighbours, and to about 0.03 electron. A positive imbalance makes Vzz more positive, but uneven p orbitals, which aren't counted, often outweigh it.", "At Sn and Te, a coarser mesh of k-points may change the gradient by up to a quarter, or by 0.04 × 10²¹ V/m² where it is small.", "Where the asymmetry is near 1, Vzz's sign and axis say little."]}, "run_times": {"this_property": ["r²SCAN+rVV10 single point with electric field gradients, 2 runs (14 atoms): 18 s (245 k-points) and 35 s (648 k-points) on 16 vCPUs (Intel Xeon).", "r²SCAN+rVV10 single point (14 atoms, 245 k-points): 30 s on 16 vCPUs (Intel Xeon).", "Together these used 22 vCPU-minutes."]}}